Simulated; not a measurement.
{"formula": "AlP", "space_group": "F-43m", "property": "the optical frequencies, with the atoms that move in each", "method": {"name": "lattice dynamics at Γ, starting from the crystal as relaxed in optB88-vdW", "program": "VASP 6.6.1", "run_in": "optB88-vdW", "as_run": ["VASP calculated the vibrations at Γ from displacements in optB88-vdW, for the relaxed crystal."], "in_general": "The harmonic frequencies at the zone centre of the primitive cell are calculated in the ground state's own method and magnetic order, for a metal or an insulator. They leave out the longitudinal shift, anharmonicity and the rest of the zone, so they can't show that a crystal is stable. Against 15 or more crystals' measurements, r²SCAN's and HSE06's highest frequency was typically 2 or 3% off, more if soft. Our DFT code gives the force constants, or VASP the forces on displaced atoms, from which our own scripts take them. The scripts impose the crystal's symmetry and the acoustic sum rule, and find the modes."}, "notes": ["VASP calculated the vibrations at Γ from displacements in optB88-vdW, for the relaxed crystal."], "structure": {"cell": {"a": 5.501}, "sites": [["Al", "4a", 0, 0, 0], ["P", "4c", 0.25, 0.25, 0.25]], "relaxed_in": "optB88-vdW", "starting_structure": "a measured one from the Crystallography Open Database"}, "values": {"lowest_optical_vibration_at_Γ_in_cm⁻¹": 429, "highest_vibration_at_Γ_without_the_longitudinal_shift_in_cm⁻¹": 429}, "notes_on_the_results": {"notes": ["Optical vibrations at Γ in cm⁻¹: 429 (×3). Its kinetic energy is 53% Al and 47% P. In a polar crystal these are the transverse frequencies.", "Each element's frequency in cm⁻¹, if one of its atoms moved in every primitive cell, all in step, with the other atoms held, as a root mean square over sites and directions: Al 314 and P 293. That leaves out the forces between an atom and its own copies, the nearest 3.9 Å away, so an atom that moved alone could be far faster. The root mean square of all the frequencies at Γ, with the three acoustic ones as zero, is 304 cm⁻¹."]}, "run_times": {"this_calculation": ["VASP, optB88-vdW forces in one displaced cell for Γ phonons, 2 runs (2 atoms, 6×6×6 k-mesh): 10 to 16 s each on 16 vCPUs."]}}